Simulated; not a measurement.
{"formula": "RbNaNpBr6", "space_group": "P-31c", "property": "effective masses", "method": {"name": "r²SCAN+rVV10 without spin–orbit coupling or phonons, as the bare bands' conductivity masses, averaged over each edge's carriers at 300 K", "program": "The DFT code and BoltzTraP2 26.3.1"}, "notes": ["A carrier's mass is the harmonic mean over directions.", "The distance to the next band is the least at one k-point, among the states within 0.1 eV of the edge.", "A density-of-states mass is that of one band with both spins which would hold as many carriers.", "Spin–orbit coupling splits a degenerate valence top, and can make the holes' density-of-states mass lighter.", "The moments are held in their order, which a real crystal may have lost at 300 K. Another order, even of nearly the same energy, can halve or double a heavy mass.", "In reality an actinide's 5f bands are much changed by spin–orbit coupling and by correlation, which are left out, so the figures for any edge that is made of them are only a rough guide.", "The remaining notes are on the crystal's structure and ground state.", "A partly filled 5f shell has several states in r²SCAN, and a calculation can end in one that is up to 0.1 eV per atom above the lowest, with another gap and another ranking of the magnetic orders.", "The ground state's moments on neptunium are the spins alone, without the orbital moments that spin–orbit coupling brings. The real moments on neptunium, and their order, may be quite different, or they may vanish.", "r²SCAN puts the filled 5f levels of neptunium too high and the empty ones too low, so the real gap may be much wider than r²SCAN's, as it was by 1.5 to 2 eV in our tests of three dioxides.", "With spin–orbit coupling a gap in r²SCAN+rVV10 is usually too narrow, so it needn't be nearer the real one than the gap without.", "r²SCAN+rVV10 can choose the wrong magnetic order, or give one to a crystal that really has none."], "caution": "Some of these results are doubtful; see the notes after them.", "values": {"electron_mass_mₑ": 29, "electron_masses_by_direction_mₑ": {"in the ab plane": 36, "along c": 22}, "electron_density_of_states_mass_mₑ": 9.1, "effective_density_of_conduction_states_at_300_K_per_cm3": 6.9e+20, "conduction_bottom_at": "Γ", "distance_to_the_next_conduction_band_of_its_spin_eV": 0.0, "distance_to_the_conduction_bottom_of_the_other_spin_eV": 0.62, "hole_mass_mₑ": 17, "hole_masses_by_direction_mₑ": {"in the ab plane": 46, "along c": 7.6}, "hole_density_of_states_mass_mₑ": 10, "effective_density_of_valence_states_at_300_K_per_cm3": 8.4e+20, "valence_top_at": "Γ", "distance_to_the_next_valence_band_of_its_spin_eV": 0.0, "distance_to_the_valence_top_of_the_other_spin_eV": 0.63}, "structure": {"cell": {"a": 7.434, "c": 14.085}, "sites": [["Rb", "2b", 0, 0, 0], ["Na", "2c", "1/3", "2/3", 0.25], ["Np", "2d", "2/3", "1/3", 0.25], ["Br", "12i", 0.0168, 0.3803, 0.6353]], "relaxed_in": "r²SCAN+rVV10", "starting_structure": "a calculated one from the Alexandria database"}, "ground_state": {"method": "r²SCAN+rVV10", "program": "dft", "energy_above_hull_meV_per_atom": 24, "magnetic_order": "ferromagnetic", "kind_of_order_is_decided_in_this_method": false}, "notes_on_the_results": {"notes": ["Two bands of one spin meet at the valence top, to within 5 meV.", "The gap of these bands, 1.68 eV, is well under HSE06's, 3.14, so their edges may be other states than the real ones, or have other shapes.", "The interpolation failed our checks on a uniform k-mesh of 108 points, so these masses are from one of 320, with any finer points near the band edges.", "The remaining notes are on the crystal's structure and ground state.", "The magnetic order is undecided, since the lowest states are too close to rank with confidence. The spins lie 7.4 Å or more apart and hardly couple, so they would be paramagnetic at all but the lowest temperatures.", "The gap depends on the order: in r²SCAN+rVV10 and on the same k-points, another state, with opposed spins and no net moment, has a gap that is 0.09 eV wider."], "on_the_method": {"known_error": "We have no test on magnets or on bands as narrow as its electrons' and holes', whose masses depend strongly on the functional, and whose real carriers often hop as small polarons."}}, "run_times": {"this_property": ["r²SCAN+rVV10 single point with band energies, 9 runs (18 atoms, 75 k-points, spin-polarised): from 44 s (bands at 40 k-points) to 8.7 min (bands at 320 k-points) on 16 vCPUs, summing to 35 min.", "BoltzTraP2, band interpolation and Boltzmann transport, 2 runs (18 atoms, 14 bands): 4 s (59 irreducible k-points) and 8 s (255 irreducible k-points) on 4 vCPUs (AMD EPYC).", "Together these used 9.4 vCPU-hours."]}}